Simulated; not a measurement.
{"formula": "Fe0.5Cr1.5O3", "space_group": "R-3c", "property": "random alloy", "of": {"alloy": "(Fe1-xCrx)2O3", "x": 0.75}, "method": {"name": "r²SCAN+U (U = 1 eV on Cr and 2.5 eV on Fe) on a special quasirandom cell of 60 atoms, at 0 K and without the entropy of mixing; the gap is HSE06's without spin–orbit coupling, from that cell's highest filled level to its lowest empty one", "program": "The DFT code, and icet 4.0 for the arrangement", "known_error": "In our tests on 44 magnetic insulators of 3d metals, HSE06 missed the measured gap, mostly an edge of absorption, by 0.7 eV on average, and was usually too wide."}, "notes": ["The gap is that of one small arrangement, whose outermost levels may lie on a few atoms, so it can differ in a larger cell.", "r²SCAN+U can choose the wrong magnetic order for an end member, or give one to a crystal that really has none.", "The distances are means over each shared site's 6 nearest atoms.", "The formation energy is relative to Cr's fitted energy, Fe's fitted energy and O₂'s fitted energy."], "structure": {"cell": {"a": 4.995, "c": 13.662}, "sites": [[{"Fe": 0.25, "Cr": 0.75}, "12c", 0, 0, 0.1506], ["O", "18e", 0.3056, 0, 0.25]], "relaxed_in": "r²SCAN+U", "starting_structure": "one between the relaxed Fe2O3 and Cr2O3, both begun in the structure of Fe2O3, which is a measured one from the Crystallography Open Database"}, "values": {"band_gap_eV": 3.22, "mixing_energy_meV_per_atom": 18.4, "interaction_parameter_eV_per_shared_site": 0.246, "formation_energy_eV_per_atom": -2.188, "net_spin_moment_μB_per_atom": 0.0, "mean_sizes_of_spin_moments_in_atomic_spheres_μB": {"Cr": 2.4, "Fe": 3.92, "O": 0.05}, "density_g_per_cm3": 5.19, "volume_Å3_per_atom": 9.84, "volume_above_vegards_law_percent": 0.2, "mean_nearest_neighbour_distances_Å": {"Fe–O": 2.03, "Cr–O": 2.0}}, "ground_state": {"method": "r²SCAN+U", "program": "dft", "energy_above_hull_meV_per_atom": 18}, "notes_on_the_results": {"notes": ["The cell's spins were started in the antiferromagnetic order that was found for Cr2O3. No other start was tried, so a lower state may exist, and a real alloy's spins may be disordered. The mixing energy is taken from each end member's own lowest state, which for Fe2O3 is antiferromagnetic.", "The search for the arrangement kept half of the Cr atoms on the sites of each direction of spin, as a random alloy has them on average.", "The structure is the supercell's average, in Fe2O3's symmetry, and the atoms lie up to 0.09 Å from its sites. A learned potential took the relaxation's first steps, and DFT finished it."]}, "run_times": {"this_property": ["r²SCAN+U single point, 18 runs: from 4 s (10 atoms, 108 k-points, spin-polarised, light settings) to 15 s (10 atoms, 432 k-points, spin-polarised) on 4 vCPUs, summing to 2.4 min.", "r²SCAN+U single point (60 atoms, 80 k-points, spin-polarised): 5.1 min on 16 vCPUs (Intel Xeon).", "r²SCAN+U relaxation (10 atoms, 108 k-points, spin-polarised, 5 steps): 8 s on 4 vCPUs (Intel Xeon 6975P-C).", "r²SCAN+U relaxation, 2 runs (spin-polarised): 4 s (10 atoms, 108 k-points, 6 steps) and 4.7 min (60 atoms, 3×3×3 k-mesh, 5 steps) on 16 vCPUs.", "r²SCAN+U single point with band energies, 3 runs (10 atoms, 432 k-points, spin-polarised): from 12 s (bands at 61 k-points) to 25 s (bands at 94 k-points) on 4 vCPUs, summing to 59 s.", "r²SCAN+U single point with band energies, 2 runs (60 atoms, 80 k-points, spin-polarised): 13 min (bands at 107 k-points) and 23 min (bands at 70 k-points) on 16 vCPUs (Intel Xeon).", "The learned potential PET-OMat, first guess at the structure, which DFT may not use (10 atoms): 9 s on 4 vCPUs (AMD EPYC).", "r²SCAN+U single point, 16 runs: from 5 s (10 atoms, 98 k-points, light settings) to 17 s (20 atoms, 64 k-points, spin-polarised, light settings) on 4 vCPUs (AMD EPYC), summing to 2.8 min.", "r²SCAN+U relaxation, 2 runs (10 atoms, spin-polarised, 6 steps): 13 s (108 k-points) and 16 s (98 k-points) on 4 vCPUs (AMD EPYC).", "r²SCAN+U relaxation (20 atoms, 60 k-points, spin-polarised, 6 steps): 14 s on 16 vCPUs (AMD EPYC).", "r²SCAN+U single point with band energies (10 atoms, 432 k-points, bands at 92 k-points, spin-polarised): 12 s on 16 vCPUs (AMD EPYC).", "r²SCAN+U single point with band energies (10 atoms, 432 k-points, bands at 40 k-points, spin-polarised): 23 s on 4 vCPUs (AMD EPYC).", "The learned potential PET-OMat, relaxations of the shaken end members, with the choice of their supercell (60 atoms): 30 s on 4 vCPUs (AMD EPYC).", "icet and the learned potential PET-OMat, search for a special quasirandom structure, and its relaxation to start DFT from, 2 runs (60 atoms): 28 to 42 s each on 4 vCPUs (AMD EPYC).", "HSE06 single point with band energies (60 atoms, 12 k-points, bands at 6 k-points, spin-polarised): 4.5 min on 32 vCPUs (Intel Xeon).", "Together these used 15 vCPU-hours.", "Its runs, timed or not, include those on its pure end members."]}}